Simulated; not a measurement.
{"formula": "Ni2GaSe2S", "space_group": "Cc", "property": "band gap", "method": {"name": "HSE06, without phonons or spin–orbit coupling", "program": "dft", "known_error": "In our tests on 44 magnetic insulators of 3d metals, HSE06 missed the measured gap, mostly an edge of absorption, by 0.7 eV on average, and was usually too wide."}, "notes": ["HSE06's band edges were sought on its k-mesh, at points where the ground state's bands lie at or near their edges, and where its own levels pointed to a narrower gap. So a place that symmetry doesn't fix is usually taken from those bands, and is only rough.", "HSE06 can open a false gap in a magnetic chalcogenide, pnictide or intermetallic compound of V, Cr, Fe, Co or Ni that is really a metal, or make a real gap far too wide: in one of our tests three times the measured one.", "Coordinates of k are in the reciprocal axes of the conventional cell.", "The remaining notes are on the crystal's structure and ground state.", "r²SCAN can give a metal moments that are too large, or that the real one lacks, and can choose the wrong order."], "caution": "The crystal's structure or ground state is in some doubt; see the notes after the results.", "structure": {"cell": {"a": 6.968, "b": 11.283, "c": 6.484, "beta": 112.04}, "sites": [["Ni", "4a", 0, 0.0624, 0], ["Ni", "4a", 0.0167, 0.2248, 0.5195], ["Ga", "4a", 0.0077, 0.4118, 0.0106], ["Se", "4a", 0.3703, 0.0926, 0.1054], ["Se", "4a", 0.375, 0.2628, 0.623], ["S", "4a", 0.3606, 0.4187, 0.1262]], "relaxed_in": "r²SCAN", "starting_structure": "a calculated one from the Open Quantum Materials Database"}, "values": {"band_gap_eV": 0.83, "gap_type": "indirect", "valence_top_at": "Γ", "conduction_bottom_at": "zone-boundary point k = (0.5, 0.5, 0)", "least_direct_gap_eV": 1.2, "least_direct_gap_at": "near k = (0, 0.5, 0)"}, "ground_state": {"method": "r²SCAN", "program": "dft", "energy_above_hull_meV_per_atom": 71, "band_gap_eV": 0.0, "magnetic_order": "antiferromagnetic"}, "notes_on_the_results": {"notes": ["The structure was relaxed as a metal's, since r²SCAN leaves it no gap.", "The remaining notes are on the crystal's structure and ground state.", "The ground state's bands, in r²SCAN, touch or overlap only slightly, and that functional can close a real gap."]}, "run_times": {"this_property": ["HSE06 single point with band energies, 2 runs (12 atoms, 80 k-points, spin-polarised): 3.2 min (bands at 6 k-points) and 3.5 min (bands at 5 k-points) on 16 vCPUs (AMD EPYC).", "PBEsol+U single point, 2 runs (12 atoms, 18 k-points, spin-polarised): 16 to 18 s each on 4 vCPUs (AMD EPYC).", "PBEsol+U search for the lowest filling of the orbitals (12 atoms, 18 k-points, spin-polarised, light settings): 40 s on 4 vCPUs (AMD EPYC).", "Together these used 1.9 vCPU-hours."]}}